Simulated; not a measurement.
{"formula": "CuReO4", "space_group": "I4_1cd", "property": "Bader charges", "method": {"name": "r²SCAN, with Bader's analysis of the density", "program": "our DFT code", "known_error": "In our tests on over 100 crystals, our DFT code's and VASP's mean charges of an element differed by 0.01 e in the median, and by about 0.3 e at most, in perchlorates, where our DFT code's match a calculation with all the electrons."}, "notes": ["A Bader charge is not an oxidation state: in a salt it's usually smaller, and in an alloy it also counts how the atoms share the space.", "Our own script averages the atoms' charges, and gives any maximum of the density on a bond between two like atoms of a non-metal or metalloid to those atoms.", "The values leave out spin–orbit coupling.", "The remaining notes are on the crystal's structure and ground state.", "r²SCAN binds monovalent Cu in oxides too weakly against divalent Cu and the metal, by about 0.1 eV for each Cu atom in our test against measurement. So it makes Cu₂O unstable against CuO and Cu, though the real one is stable.", "r²SCAN puts Cu's and Ag's filled d levels too high, so such a compound's gap is typically 0.8 to 1.5 eV too narrow, and can close."], "values": {"mean_charges_e": {"Cu": 1.01, "Re": 2.87, "O": -0.97}, "mean_basin_volumes_Å3": {"Cu": 12.5, "Re": 11.9, "O": 16.1}}, "structure": {"cell": {"a": 13.77, "c": 7.533}, "sites": [["Cu", "16b", 0.1118, 0.1557, 0], ["Re", "16b", 0.1034, 0.3576, 0.6977], ["O", "16b", 0.0214, 0.3706, 0.1671], ["O", "16b", 0.0354, 0.1492, 0.5381], ["O", "16b", 0.1268, 0.2622, 0.8425], ["O", "16b", 0.1579, 0.3365, 0.4915]], "relaxed_in": "r²SCAN", "starting_structure": "a calculated one from the Materials Project"}, "ground_state": {"method": "r²SCAN", "program": "our DFT code", "energy_above_hull_meV_per_atom": 1, "magnetic_order": "none"}, "run_times": {"this_property": ["Our DFT code, r²SCAN single point with Bader charges (48 atoms, 81 k-points): 54 s on 16 vCPUs (AMD EPYC)."]}}